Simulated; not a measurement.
{"formula": "CaSi2O5", "space_group": "P-1", "property": "elastic stiffness", "method": {"name": "r²SCAN, from the stresses under strains of about 1% with the atoms relaxed, at 0 K", "program": "dft", "known_error": "In our tests of r²SCAN on semiconductors and insulators without moments, the bulk modulus was typically 6% from the measured one (167 crystals), and the shear modulus 4%, mostly too high (57)."}, "notes": ["The constants are the independent ones, in Voigt's notation, with x along a and y in the plane of a and b.", "The first three moduli are a polycrystal's, as Hill's means of Reuss's and Voigt's bounds, and they give the sound speeds and the Debye temperature. The hydrostatic bulk modulus is a single crystal's, in the limit of zero pressure. The minimum conductivity is Cahill's estimate of what vibrations alone would carry in the same solid fully disordered, at high temperature, and isn't the crystal's.", "An elastically stable crystal can still have unstable vibrations.", "The remaining notes are on the crystal's structure and ground state.", "The measured crystal that matches it was made under high pressure, and may be only metastable at normal pressure.", "The gap in r²SCAN is typically 20 to 30% too narrow, by our tests."], "values": {"bulk_modulus_GPa": 136, "shear_modulus_GPa": 83.4, "young_modulus_GPa": 208, "poisson_ratio": 0.24, "elastically_stable": true, "elastic_constants_GPa": {"C11": 175, "C12": 72.3, "C13": 68.1, "C22": 327, "C23": 143, "C33": 303, "C44": 121, "C55": 57.6, "C66": 97.6, "C14": -1.8, "C15": -27.0, "C16": 23.4, "C24": 8.2, "C25": -35.3, "C26": -6.2, "C34": -20.2, "C35": -22.7, "C36": -9.2, "C45": 6.4, "C46": -14.5, "C56": -1.1}, "density_g_per_cm3": 3.55, "hydrostatic_bulk_modulus_GPa": 119, "bulk_modulus_bounds_GPa": [119, 153], "shear_modulus_bounds_GPa": [76.8, 90.0], "universal_anisotropy_index": 1.1, "bulk_over_shear_modulus": 1.63, "young_moduli_along_x_y_z_GPa": [141, 239, 226], "linear_compressibilities_along_x_y_z_per_TPa": [5.15, 1.62, 1.64], "longitudinal_sound_speed_km_per_s": 8.34, "transverse_sound_speed_km_per_s": 4.85, "mean_sound_speed_km_per_s": 5.38, "debye_temperature_K": 736, "minimum_lattice_thermal_conductivity_W_per_m_K": 2.1}, "measured": ["Measured on CaSi2O5 (C2/c): bulk modulus 178.2 GPa (single crystal, single-crystal X-ray diffraction to 5.9 GPa).", "Measured on CaSi2O5 (titanite structure, A2/a, C2/c): bulk modulus 178.2 GPa (isothermal, high-pressure phase, K' fixed at 4, high-pressure X-ray diffraction)."], "structure": {"cell": {"a": 6.52, "b": 7.243, "c": 7.55, "alpha": 69.52, "beta": 81.63, "gamma": 84.79}, "sites": [["Ca", "2i", 0.113, 0.5291, 0.2135], ["Ca", "2i", 0.3181, 0.9587, 0.3202], ["Si", "1a", 0, 0, 0], ["Si", "1h", 0.5, 0.5, 0.5], ["Si", "2i", 0.158, 0.1841, 0.5785], ["Si", "2i", 0.3, 0.7468, 0.778], ["Si", "2i", 0.3739, 0.3016, 0.93], ["O", "2i", 0.0251, 0.8478, 0.2418], ["O", "2i", 0.0696, 0.199, 0.3869], ["O", "2i", 0.1204, 0.8054, 0.9339], ["O", "2i", 0.2167, 0.4961, 0.9002], ["O", "2i", 0.2496, 0.3998, 0.5386], ["O", "2i", 0.2536, 0.1003, 0.9853], ["O", "2i", 0.3263, 0.9984, 0.6338], ["O", "2i", 0.3846, 0.6893, 0.5809], ["O", "2i", 0.4499, 0.6573, 0.2553], ["O", "2i", 0.4778, 0.2761, 0.1231]], "relaxed_in": "r²SCAN", "starting_structure": "a measured one from the Crystallography Open Database"}, "ground_state": {"method": "r²SCAN", "program": "dft", "energy_above_hull_meV_per_atom": 62, "magnetic_order": "none"}, "run_times": {"this_property": ["r²SCAN relaxation in a fixed cell for the elastic constants, 13 runs (32 atoms, 60 k-points): from 21 s (3 steps) to 59 s (8 steps) on 16 vCPUs (AMD EPYC), summing to 9.2 min."]}}